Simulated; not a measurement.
{"formula": "Ba4Au3Sn", "space_group": "Pmm2", "property": "plasma frequency and Fermi velocity", "method": {"name": "r²SCAN", "program": "The DFT code and BoltzTraP2 26.3.1", "known_error": "In our tests on 28 metals, its plasma frequencies missed the measured ones by 13% in the median and were mostly too high, most of all in the magnets Fe and FeSn, at 1.7 and 2.6 times the measured."}, "notes": ["BoltzTraP2 interpolated the bands from 339 irreducible k-points. The sums over the Fermi surface are at 300 K, without spin–orbit coupling. The plasma frequency is Drude's, unscreened. All electrons are taken to have one mean free path λ, which isn't calculated. Correlations that make electrons heavier are left out."], "structure": {"cell": {"a": 4.78, "b": 4.908, "c": 12.05}, "sites": [["Ba", "1a", 0, 0, 0], ["Ba", "1b", 0, 0.5, 0.2834], ["Ba", "1c", 0.5, 0, 0.5023], ["Ba", "1d", 0.5, 0.5, 0.7735], ["Au", "1a", 0, 0, 0.709], ["Au", "1b", 0, 0.5, 0.5669], ["Au", "1c", 0.5, 0, 0.212], ["Sn", "1d", 0.5, 0.5, 0.073]], "relaxed_in": "r²SCAN", "starting_structure": "a calculated one from the Alexandria database"}, "values": {"plasma_frequency_eV": 2.61, "rms_fermi_velocity_1e5_m_per_s": 3.72, "resistivity_times_mean_free_path_1e-16_ohm_m2": 28.7, "lowest_plasma_frequency_eV": 1.48, "highest_plasma_frequency_eV": 3.22, "resistivity_times_mean_free_path_along_best_axis_1e-16_ohm_m2": 19.5, "resistivity_times_mean_free_path_along_worst_axis_1e-16_ohm_m2": 83.7}, "ground_state": {"method": "r²SCAN", "program": "dft", "energy_above_hull_meV_per_atom": 56, "magnetic_order": "none"}, "notes_on_the_results": {"notes": ["The plasma frequency is 3.22 eV along b, 2.79 along a and 1.48 along c, with a root mean square of 2.61. On their own k-mesh, these sums have 0.66 states per eV and atom at the Fermi level.", "The resistivity times λ is 19.5 × 10⁻¹⁶ Ω m² along b, 24.4 along a and 83.7 along c, with a harmonic mean of 28.7."]}, "run_times": {"this_property": ["r²SCAN single point with band energies (8 atoms, 168 k-points, bands at 64 k-points): 27 s on 4 vCPUs (AMD EPYC).", "r²SCAN single point with band energies, 4 runs (8 atoms, 168 k-points): from 17 s (bands at 140 k-points) to 27 s (bands at 320 k-points) on 16 vCPUs (AMD EPYC), summing to 89 s.", "BoltzTraP2, band interpolation and Boltzmann transport, 3 runs (8 atoms, 7 bands): from 4 s (64 irreducible k-points) to 5 s (339 irreducible k-points) on 4 vCPUs (AMD EPYC), summing to 14 s.", "Together these used 26 vCPU-minutes."]}}